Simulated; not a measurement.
{"formula": "Ca2Nb2O7", "space_group": "Cmc2_1", "property": "Seebeck coefficient against doping and temperature", "of": {"carriers": "electrons"}, "method": {"name": "Boltzmann equation at a constant relaxation time, on r²SCAN's bands with spin–orbit coupling", "program": "The DFT code and BoltzTraP2 26.3.1", "known_error": "In our only tests with gaps over 1 eV in r²SCAN, on three oxides and TiCoSb, whose gaps reach 2.2 eV, it fell short of all 14 measured coefficients, typically by a third. Our checks add no k-points between the lines that a note describes, so a value can occasionally be off by several times what they show, above all where many bands cross near an edge, as in a supercell."}, "notes": ["Each mass is that of one parabolic band with as many electrons and the same conductivity or Seebeck coefficient.", "While one sign of carrier conducts, the coefficient depends on how the relaxation time changes with energy, and not on its length. The second set of values has scattering in proportion to the density of states, which in doped crystals missed measurements by more, nearly always falling short, and sometimes had the wrong sign.", "The highest power factor is sought among the dopings of 10¹⁷ to 10²¹ per cm³ that give the coefficient the carriers' own sign, and leave the Fermi level within 0.5 eV of the gap.", "Doping only moves the Fermi level in the static crystal's bands, which is crude at 10²¹ per cm³. Phonon drag and polarons are left out, and whether the crystal can be so doped or so heated isn't calculated.", "The remaining notes are on the crystal's structure and ground state.", "In a wide-gap oxide of Ti, V, Nb, Ta, Mo or W, the gap in r²SCAN is typically 0 to 15% below the measured edge of absorption, by our tests."], "caution": "Some of these results are doubtful; see the notes after them.", "values": {"net_doping_per_cm3": [1e+18, 1e+19, 1e+20, 1e+21], "seebeck_coefficient_microvolt_per_K": {"300 K": [-627, -429, -239, -82], "600 K": [-712, -513, -317, -129], "900 K": [-748, -550, -352, -155]}, "seebeck_coefficient_with_scattering_by_density_of_states_microvolt_per_K": {"300 K": [-563, -367, -183, -64], "600 K": [-676, -478, -286, -130], "900 K": [-738, -540, -345, -166]}, "seebeck_coefficient_by_axis_microvolt_per_K": {"a": {"300 K": [-634, -436, -244, -87], "600 K": [-719, -520, -324, -135], "900 K": [-755, -556, -358, -161]}, "b": {"300 K": [-569, -372, -190, -32], "600 K": [-649, -451, -254, -52], "900 K": [-678, -480, -281, -76]}, "c": {"300 K": [-603, -406, -217, -47], "600 K": [-670, -471, -274, -69], "900 K": [-694, -495, -296, -88]}}, "conductivity_over_relaxation_time_1e18_per_ohm_m_s": {"300 K": [0.015, 0.15, 1.5, 14], "600 K": [0.014, 0.14, 1.4, 13], "900 K": [0.013, 0.13, 1.3, 12]}, "conductivity_over_relaxation_time_by_axis_1e18_per_ohm_m_s": {"a": {"300 K": [0.038, 0.38, 3.8, 36], "600 K": [0.037, 0.37, 3.7, 35], "900 K": [0.035, 0.35, 3.5, 34]}, "b": {"300 K": [0.002, 0.019, 0.16, 0.91], "600 K": [0.0011, 0.011, 0.11, 0.65], "900 K": [0.00077, 0.0077, 0.073, 0.49]}, "c": {"300 K": [0.0063, 0.063, 0.59, 4.3], "600 K": [0.0045, 0.045, 0.44, 3.1], "900 K": [0.0034, 0.034, 0.33, 2.4]}}, "fermi_level_above_the_conduction_band_bottom_eV": {"300 K": [-0.12, -0.06, 0.01, 0.12], "600 K": [-0.3, -0.18, -0.06, 0.1], "900 K": [-0.5, -0.32, -0.14, 0.08]}, "conductivity_mass_in_electron_masses": {"300 K": [1.8, 1.8, 1.9, 2.0], "600 K": [2.0, 2.0, 2.0, 2.2], "900 K": [2.1, 2.1, 2.1, 2.3]}, "seebeck_mass_in_electron_masses": {"300 K": [2.8, 2.8, 2.9, 2.8], "600 K": [2.7, 2.7, 2.7, 2.5], "900 K": [2.4, 2.4, 2.4, 2.1]}, "highest_power_factor_over_relaxation_time_1e10_W_per_m_K2_s": {"300 K": 11, "600 K": 23, "900 K": 31}, "doping_at_that_power_factor_per_cm3": {"300 K": 4e+20, "600 K": 6e+20, "900 K": 8e+20}, "seebeck_coefficient_at_that_power_factor_microvolt_per_K": {"300 K": -136, "600 K": -168, "900 K": -178}, "gap_of_these_bands_eV": 3.45}, "structure": {"cell": {"a": 3.879, "b": 26.363, "c": 5.594}, "sites": [["Ca", "4a", 0, 0.0505, 0], ["Ca", "4a", 0, 0.2127, 0.4448], ["Nb", "4a", 0, 0.3388, 0.4875], ["Nb", "4a", 0, 0.4415, 0.0109], ["O", "4a", 0, 0.0452, 0.5534], ["O", "4a", 0, 0.1485, 0.0271], ["O", "4a", 0, 0.2829, 0.6988], ["O", "4a", 0, 0.3007, 0.2139], ["O", "4a", 0, 0.3839, 0.8358], ["O", "4a", 0, 0.4111, 0.339], ["O", "4a", 0, 0.4858, 0.735]], "relaxed_in": "r²SCAN", "starting_structure": "a guess, made by putting other elements into another crystal's structure, and relaxing or resizing it with learned potentials"}, "ground_state": {"method": "r²SCAN", "program": "dft", "energy_above_hull_meV_per_atom": 22, "magnetic_order": "none"}, "notes_on_the_results": {"notes": ["The bands have a gap of 3.45 eV, against a gap of 3.45 eV without spin–orbit coupling.", "The sums count the calculated bands' states within 1.2 eV of the band edges, with BoltzTraP2's limit on the Fermi function's argument (fd._FD_XMAX) set to 60. For the second set, our script finds the mean squared velocity at each energy in bins of 0.005 meV, on up to eight randomly shifted k-meshes.", "BoltzTraP2 interpolated the bands from 490 k-points that symmetry leaves distinct, and misses further points near the edges by about 1 meV. The crystal's lattice planes lie up to 13.2 Å apart, so each k-point near a band edge was put on a line of 16 across the zone, at right angles to those planes. As a check, the sums were repeated with lines of half as many, and with a Fourier series that is smoother from one line to the next, each time with other random shifts. That changes the given tables of Seebeck coefficients and conductivities by 2% or less, with a coefficient's size taken as at least 86 μV/K and at most 500.", "The values without an axis are for grains of all orientations side by side. It can conduct under 5% as well along b as it does at best, so the coefficient there is of little use.", "The remaining notes are on the crystal's structure and ground state.", "The crystal lies 22 meV per atom above another structure of this formula, in space group Pna2_1."]}, "run_times": {"this_property": ["r²SCAN+SOC single point with band energies, 2 runs (22 atoms, 40 k-points): 60 s (bands at 43 k-points) and 71 s (bands at 108 k-points) on 16 vCPUs.", "r²SCAN+SOC single point with band energies, 2 runs (22 atoms, 40 k-points): 2.1 min (bands at 192 k-points) and 3.2 min (bands at 193 k-points) on 16 vCPUs (Intel Xeon).", "BoltzTraP2, band interpolation and Boltzmann transport, 3 runs (22 atoms, 40 bands): from 27 s (274 irreducible k-points) to 43 s (490 irreducible k-points) on 4 vCPUs (AMD EPYC), summing to 1.8 min.", "Together these used 2.1 vCPU-hours."]}}